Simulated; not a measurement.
{"formula": "DyVO4", "space_group": "I4_1/amd", "property": "quasiparticle band gap", "method": {"name": "G₀W₀ from r²SCAN with our DFT code's correction for the incomplete basis, without phonons or spin–orbit coupling", "program": "Our DFT code, with the basis correction from", "known_error": "In our tests on 28 compounds of Ti, V or Cr, G₀W₀ from r²SCAN with the basis correction and the self-energy's diagonal alone missed 9 measured band gaps by 0.3 eV on average (by 6% in the median) and by 0.9 at worst, and was too wide in 7 and too narrow in 2. It lay from 0.27 eV below to 2.61 eV above the 19 measured optical gaps, which excitons can lower, and differed from them by 32% in the median. Spin–orbit coupling was included in 24 of those tests."}, "notes": ["Excitons absorb light below this gap: by some tens of meV in a covalent semiconductor, by up to several tenths of an eV in an oxide, and by 1 to 4 eV where molecular ions or separate groups, such as NO₂⁻ or VO₄³⁻, hold them.", "Coordinates of k are in the reciprocal axes of the conventional cell.", "The remaining notes are on the crystal's structure and ground state.", "Dy is calculated as trivalent, with its 4f electrons held in the core, so their moment and levels are left out. Its PAW file is pslibrary's, regenerated with an added f projector that was set by agreement with VASP."], "caution": "Some of these results are doubtful; see the notes after them.", "structure": {"origin_choice": 2, "cell": {"a": 7.122, "c": 6.269}, "sites": [["Dy", "4a", 0, 0.75, 0.125], ["V", "4b", 0, 0.25, 0.375], ["O", "16h", 0, 0.066, 0.2008]], "relaxed_in": "r²SCAN", "starting_structure": "a measured one from the Crystallography Open Database"}, "values": {"band_gap_eV": 4.94, "gap_type": "direct, or nearly so", "valence_top_at": "Γ", "conduction_bottom_at": "Γ", "least_direct_gap_eV": 4.94, "numerical_error_eV": 0.25, "quasiparticle_weight_at_valence_top": 0.75, "quasiparticle_weight_at_conduction_bottom": 0.76, "gap_between_the_same_states_in_r²SCAN_eV": 3.34, "gap_between_the_same_states_with_bare_exchange_eV": 15.3}, "measured": ["Measured: band gap 3.72 eV (powder, diffuse reflectance).", "Measured: band gap 3.65 eV (powder, diffuse reflectance).", "Measured: optical gap 3.72 eV (roughly, at an unstated temperature, by diffuse reflectance, on a polycrystal)."], "ground_state": {"method": "r²SCAN", "program": "our DFT code", "energy_above_hull_meV_per_atom": 0, "band_gap_eV": 3.34, "magnetic_order_without_4f_moments": "none"}, "notes_on_the_results": {"notes": ["Other k-points, in another valley or along a flat band, lie so near an edge in energy that whether the gap is direct is too close to tell. Taken at face value, the valence band is 0.01 eV lower at a point near k = (0, 0, 0.25) than at Γ.", "On 64 k-points, with the screening and the empty bands cut off at 100 eV, G₀W₀'s gap is an unconverged 5.21 eV between the final edge states. Extrapolating the mesh, from 32 and 64 points, changes that by −0.01 eV. Our DFT code's own correction for the incomplete basis, taken from two further runs on that finer mesh, one without it and one with it and with the program's own choice of bands and screening cutoff, changes it by −0.27 eV. The numerical error is about ±0.25 eV, mostly from the basis. The basis's share of that error isn't measured for this crystal, but is taken as 40% of the correction, and at least 0.25 eV.", "The compact d levels of V converge very slowly with the basis in GW, so where they form a band edge, the gap rests on our DFT code's correction for that basis, and may be off by a few tenths of an eV. Its accuracy isn't established for V, where the error may be larger.", "The 4f electrons of Dy are held in the core, so this is the gap between the other bands, and any 4f level inside it is missed.", "As is usual, this G₀W₀ takes only the self-energy's diagonal, and linearises the quasiparticle equation. The weights Z are from the runs without the basis correction.", "Our DFT code gives the quasiparticle levels and their correction for the basis, and our own scripts extrapolate them in k-points and interpolate them onto a denser mesh of k-points.", "The remaining notes are on the crystal's structure and ground state.", "Learned potentials relaxed some other structures of this formula and put them higher, and DFT didn't calculate them, so one may still be lower."]}, "run_times": {"this_property": ["Our DFT code, G₀W₀@r²SCAN quasiparticle energies with their ground state (12 atoms, 32 k-points, 409 bands, 100 eV screening cutoff): 49 s on 4 vCPUs (Intel Xeon).", "Our DFT code, G₀W₀@r²SCAN quasiparticle energies with their ground state (12 atoms, 4×4×4 k-mesh, 409 bands, 100 eV screening cutoff): 18 s on 16 vCPUs (AMD EPYC).", "Our DFT code, r²SCAN single point with band energies (12 atoms, 4×4×4 k-mesh, bands at 10 k-points): 4 s on 4 vCPUs (AMD EPYC).", "Our DFT code, G₀W₀@r²SCAN quasiparticle energies without the basis correction, with their ground state (12 atoms, 4×4×4 k-mesh, 409 bands, 100 eV screening cutoff): 46 s on 4 vCPUs (Intel Xeon).", "Our DFT code, G₀W₀@r²SCAN quasiparticle energies with the basis correction, with their ground state (12 atoms, 4×4×4 k-mesh, 300 bands, 100 eV screening cutoff): 46 s on 4 vCPUs (Intel Xeon).", "Together these used 14 vCPU-minutes."]}}